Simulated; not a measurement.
{"formula": "Zr5TiIn3", "space_group": "P6_3/mcm", "property": "magnetic ground state among collinear orders", "method": {"name": "r²SCAN", "program": "dft", "known_error": "On metals with no moment on V to Ni or in an f shell in our tests, it told rightly whether a magnet has a net moment or is an antiferromagnet in 4 of 7, gave moments to 7 of 18 that have no magnetic order, and made weak magnets' moments several times too large. Its competing phases and elements may have used any of our builds. Put on one zero, their energies agreed within 0.13 meV per atom in nine of ten, but about one magnetic run in fifty ended in another state."}, "notes": ["The moments are spins alone, and a site's is that within a sphere whose radius is about 0.4 of its atom's shortest bond.", "A label such as Zr1 counts that element's sites, in the structure's order.", "r²SCAN can give a metal moments that are too large, or that the real one lacks, and can choose the wrong order."], "caution": "Some of these results are doubtful; see the notes after them.", "structure": {"cell": {"a": 8.707, "c": 6.022}, "sites": [["Zr", "4d", "1/3", "2/3", 0], ["Zr", "6g", 0.3197, 0, 0.25], ["Ti", "2b", 0, 0, 0], ["In", "6g", 0.657, 0, 0.25]], "relaxed_in": "r²SCAN", "starting_structure": "a calculated one from the Alexandria database"}, "values": {"magnetic_order": "antiferromagnetic", "kind_of_order_is_decided_in_this_method": false, "net_moment_μB_per_formula_unit": 0.0, "site_moments_μB": {"Zr1": [0.03, -0.03], "Ti": [1.32, -1.32]}, "list_of_orders": [{"order": "parallel spins", "energy_meV_per_magnetic_atom": 0}, {"order": "spins opposed in none of the Ti–Ti pairs at 3.00 Å and 2/3 at 8.73 Å", "energy_meV_per_magnetic_atom": 5.3}, {"order": "the ground state's order (spins opposed in all of the Ti–Ti pairs at 3.00 Å and 2/3 at 8.73 Å)", "energy_meV_per_magnetic_atom": 6.2}, {"order": "spins opposed in all of the Ti–Ti pairs at 3.00 Å and none at 8.73 Å", "energy_meV_per_magnetic_atom": 11.8}]}, "ground_state": {"method": "r²SCAN", "program": "dft", "energy_above_hull_meV_per_atom": 21}, "notes_on_the_results": {"notes": ["By their coarse meshes of k-points, the list's energies can be several meV off.", "The magnetic order is undecided, since the lowest states are too close to rank with confidence. One of them has a net moment of 2.2 μB per formula unit, and the values are for another. Spins are opposed in all of the Ti–Ti pairs at 3.01 Å. The spins form alternating (102) layers, 2.8 Å apart.", "This is the lowest state found from seven collinear starts. The list's distances and energies, per Ti, are from rougher runs with fewer k-points, on the structure relaxed from parallel spins. With the two compared states relaxed and with the full k-points, this state lies 1.0 meV per Ti below parallel spins. The list leaves out further states, from +33 up."]}}